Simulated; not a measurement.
{"formula": "Co2Ni4Rh3", "space_group": "P-1", "property": "magnetic ground state among collinear orders", "method": {"name": "r²SCAN", "program": "dft", "known_error": "On metals of V to Ni other than oxides and halides in our tests, it told rightly whether a magnet has a net moment or is an antiferromagnet in 82 of 96, made strong magnets' net moments 14% too large on average, and gave moments to 13 of 22 that have no magnetic order. Its competing phases and elements may have used any of our builds. Put on one zero, their energies agreed within 0.13 meV per atom in nine of ten, but about one magnetic run in fifty ended in another state."}, "notes": ["The moments are spins alone, and a site's is that within a sphere whose radius is about 0.4 of its atom's shortest bond.", "A label such as Co1 counts that element's sites, in the structure's order.", "Moments that are too large can reverse the polarisation's sign, as they do in iron.", "r²SCAN puts the magnetic metals Cr, Fe and Co too low in energy beside many of their compounds, so one that has been made can seem unstable, most of all where that element is among its competing phases.", "In our tests r²SCAN made most magnetic metals' net moments too large, a few by over half. A weak moment can be several times too large, and even a large one may not be real."], "caution": "Some of these results are doubtful; see the notes after them.", "values": {"magnetic_order": "ferromagnetic", "kind_of_order_is_decided_in_this_method": true, "net_moment_μB_per_formula_unit": 10.06, "magnetisation_T": 1.1, "site_moments_μB": {"Co1": 2.13, "Co2": 2.14, "Ni1": 0.91, "Ni2": 0.93, "Ni3": 0.91, "Ni4": 0.91, "Rh1": 0.91, "Rh2": 0.95, "Rh3": 0.91}, "spin_polarisation_at_fermi_level_percent": -66, "list_of_orders": [{"order": "parallel spins", "energy_meV_per_magnetic_atom": 0}, {"order": "spins opposed in none of the Ni1–Ni4 pairs at 2.50 Å, all of the Ni1–Ni1 pairs at 2.51 Å, all of the Co2–Co2 pairs at 2.52 Å, none of the Co2–Ni2 pairs at 2.52 Å and none of the Co1–Co1 pairs at 2.53 Å (0.9 μB on only 2/3 of the Rh)", "energy_meV_per_magnetic_atom": 85}, {"order": "spins opposed in none of the Ni1–Ni4 pairs at 2.50 Å, none of the Ni1–Ni1 pairs at 2.51 Å, none of the Co2–Co2 pairs at 2.52 Å, none of the Co2–Ni2 pairs at 2.52 Å and all of the Co1–Co1 pairs at 2.53 Å (0.2 to 0.9 μB on Ni and 0.4 to 0.9 μB on Rh)", "energy_meV_per_magnetic_atom": 92}, {"order": "spins opposed in all of the Ni1–Ni4 pairs at 2.50 Å, all of the Ni1–Ni1 pairs at 2.51 Å, none of the Co2–Co2 pairs at 2.52 Å, none of the Co2–Ni2 pairs at 2.52 Å and none of the Co1–Co1 pairs at 2.53 Å (0.3 to 0.8 μB on Ni and 0.8 μB on only 2/3 of the Rh)", "energy_meV_per_magnetic_atom": 94}]}, "structure": {"cell": {"a": 4.448, "b": 6.652, "c": 7.883, "alpha": 72.7, "beta": 74.69, "gamma": 89.91}, "sites": [["Co", "2i", 0.1069, 0.3588, 0.1113], ["Co", "2i", 0.3362, 0.918, 0.6641], ["Ni", "2i", 0.0031, 0.5838, 0.3346], ["Ni", "2i", 0.2307, 0.978, 0.2194], ["Ni", "2i", 0.3293, 0.7502, 0.0034], ["Ni", "2i", 0.4398, 0.6914, 0.443], ["Rh", "2i", 0.1044, 0.1972, 0.4484], ["Rh", "2i", 0.2245, 0.1368, 0.8841], ["Rh", "2i", 0.4389, 0.5322, 0.7814]], "relaxed_in": "r²SCAN", "starting_structure": "a calculated one from the Alexandria database"}, "ground_state": {"method": "r²SCAN", "program": "dft", "energy_above_hull_meV_per_atom": 21}, "notes_on_the_results": {"notes": ["By their coarse meshes of k-points, the list's energies can be several meV off.", "The polarisation is averaged over about 0.1 eV, and is negative since it favours the minority spin.", "This is the lowest state found from 49 collinear starts. The list's distances and energies, per Co or Ni atom, are from rougher runs with fewer k-points, on the structure relaxed from parallel spins. With the two compared states relaxed and with the full k-points, the best other state lies 80 meV per Co or Ni atom higher. The list leaves out further states, from +102 up.", "The ground state leaves out spin–orbit coupling, which is strong on Rh, and can change or remove the moments, and with them the order and any gap."]}}